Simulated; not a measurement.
{"property": "adsorption energy", "adsorbate": "SiHCl3", "adsorbate_name": "trichlorosilane", "adsorbate_formula": "HCl3Si", "surface": "bare wurtzite ZnO(10-10)", "series": ["Adsorption of the chlorosilanes on bare wurtzite ZnO(10-10), changing the number of Cl", "Adsorption of SiHCl3 on the bare nonpolar faces of hexagonal semiconductors, changing the compound", "Adsorption of SiHCl3 on bare oxides, changing the oxide", "Adsorption of SiHCl3 on wurtzite ZnO(10-10), changing how the surface is ended"], "definition": "The energy of the slab with one adsorbate, less those of the relaxed clean slab and the free adsorbate, so that a negative one means binding. It has no zero-point, thermal or spin–orbit term.", "method": "Plane-wave PAW DFT, with a dipole correction and Gaussian smearing of 0.01 eV, extrapolated to none. r²SCAN+rVV10 relaxed the slabs at a cutoff of 570 eV with the Γ point. rev-vdW-DF2, RPBE-D3, HSE06-D3 and ωB97M-V are self-consistent single points on those structures, at 510 eV (570 for ωB97M-V). D3 is the dftd3 library's, with zero damping for RPBE and Becke–Johnson damping for HSE06. The free adsorbate is in a box, at Γ. The DFT code's cutoffs are the middle of a smooth edge, and its single points have its search for lower electronic states. The slab's runs have no spin, and that with the adsorbate was tested for a magnetic state.", "slab": "The slab was cut from the bulk crystal, with 4 bilayers, of which the lowest 2 are held. Its back is bare and relaxed. Its cell has 64 Zn and 64 O, and one adsorbate on one side, which is 0.75 per nm².", "search": "The learned potential PET-MAD with D3 and another learned potential proposed poses from 208 starts and 48 further moves. DFT took a few steps in 12 trials, and went on to relax 2. The search was for the whole molecule, and didn't look for its reactions, whose products may lie much lower. Starts were put in contact, so a barrier may lie between the gas and a structure here.", "known_errors": "Against 25 measured energies of small molecules on bare MgO, TiO₂ and ZnO, r²SCAN+rVV10 passed our check. It missed them by 0.12 eV on average (20% of their mean), always binding too strongly, and changes between like cases by 0.08 eV (23%). The other methods' errors in the energies were 9% in rev-vdW-DF2, 17% in RPBE-D3, 24% in HSE06-D3 and 19% in ωB97M-V. None of those adsorbates had Cl or Si, so this case counts as unchecked. In 76 adsorptions of molecules on silicon and, less often, its oxide and nitride, mostly weak ones, the mean differences from our values corrected to CCSD(T) were 8% (0.05 eV) for r²SCAN+rVV10, 10% for rev-vdW-DF2, 12% for ωB97M-V, 15% for RPBE-D3 and 17% for HSE06-D3. In 70 random cases, two searches that were at least as thorough as this one differed by over 0.05 eV in five (by up to 1.2 eV, or about 50%), and in a sixth only one of them found a minimum with the molecule whole. So a lower structure is missed in a few per cent or more. In 25 cases, 1.3 to 2 times the area moved the energy by 0.02 eV on average (1%), and 0.19 at most. In 27 cases on nine crystalline faces, a slab half as thick again moved it by 0.01 eV on average (1%) and 0.08 at most, but on rutile TiO₂(110) the thickness moved it by up to 0.3 eV (12%).", "adsorption_energy_eV": {"r²SCAN+rVV10": -2.01, "rev-vdW-DF2": -1.69, "RPBE-D3": -1.79, "HSE06-D3": -2.19, "ωB97M-V": -2.06}, "agreement": "The 5 functionals agree on the sign. They span 0.50 eV, or 25% of r²SCAN+rVV10's value.", "lower_product_from_another_start": {"about": "So in r²SCAN+rVV10 the whole adsorbate is at best metastable. The barrier to this wasn't calculated and may be high, and other products may lie lower.", "binding": "It is split into Cl2HSi (bonded to the surface's O and Zn) and Cl (bonded to the surface's Zn). Within the adsorbate 1 Si–Cl bond opened. Within the slab 1 Zn–O bond opened and 1 Zn–O bond formed.", "energy_from_the_same_zero_eV": {"r²SCAN+rVV10": -2.8, "rev-vdW-DF2": -2.44, "RPBE-D3": -2.49, "HSE06-D3": -2.95, "ωB97M-V": -2.94}}, "log10_of_the_desorption_rate_per_s": {"about": "Only an estimate, which takes the binding energy for the barrier. Its prefactor of 1e16 per second is assumed, and could be off by two or three powers of ten. Each 0.1 eV of error in the energy is about another, and r²SCAN+rVV10 mostly binds too strongly, so the true rate is probably higher, and may lie outside the range. A reaction may come first.", "150 °C": {"r²SCAN+rVV10": -8, "range_over_the_functionals": [-10, -4]}, "300 °C": {"r²SCAN+rVV10": -2, "range_over_the_functionals": [-3, 1]}}, "in_r²SCAN+rVV10": {"geometry": {"about": "A bond here is a distance within 0.4 Å of the sum of two covalent radii, or 0.3 Å with H.", "binding": "Its Si is bonded to 1 O of the surface; 1 of its Cl is bonded to 1 Zn of the surface; its H is bonded to 1 Zn of the surface.", "bonds_to_the_surface": {"adsorbate Si (which had bonds to 3 Cl and 1 H) to surface O (which had bonds to 3 Zn)": {"ang": [1.65], "bond_index_ICOBI": [0.77]}, "adsorbate Cl (which had bonds to 1 Si) to surface Zn (which had bonds to 3 O)": {"ang": [2.32], "bond_index_ICOBI": [0.24]}, "adsorbate H (which had bonds to 1 Si) to surface Zn (which had bonds to 3 O)": {"ang": [1.65], "bond_index_ICOBI": [0.18]}}, "height_of_its_lowest_Si_over_the_outermost_O_ang": 1.75, "its_most_changed_bonds_free_and_adsorbed_ang": {"Si–Cl": [[2.03, 2.362], [2.03, 2.045], [2.03, 2.045]], "Si–H": [[1.466, 1.688]]}, "largest_move_in_the_slab_but_for_H_ang": {"Zn": 0.56}, "shortest_distance_to_its_periodic_images_ang": 6.38}, "parts_of_the_energy_eV": {"straining_the_slab": 1.41, "straining_the_adsorbate": 3.08, "between_its_periodic_images_without_the_slab": 0.0, "joining_the_two_in_those_shapes": -6.5}, "rVV10's_term_within_the_whole_eV": -0.39, "bader_charges_e": {"net_on_the_adsorbate's_atoms": 0.26, "at_its_closest_bonds_before_and_after": {"adsorbate Si (which had bonds to 3 Cl and 1 H)": [2.97, 3.04], "surface O (which had bonds to 3 Zn)": [-1.25, -1.52], "adsorbate Cl (which had bonds to 1 Si)": [-0.77, -0.69], "adsorbate H (which had bonds to 1 Si)": [-0.66, -0.58]}}, "dipole_of_the_free_adsorbate_debye": 0.76, "shift_of_the_vacuum_level_on_adsorption_eV": 0.35, "vibrations": {"about": "Harmonic and unscaled. The slab is fixed but for atoms bonded to the adsorbate (unless 6.5 or more times as heavy as their partner), so some modes are partly the slab's. The zero-point change is with all of it fixed. The adsorbed list has only modes with over 12% of their kinetic energy on the adsorbate, so it may lack the Si–O stretching against the surface, in which mostly the slab's lighter atom moves. Modes against the surface are rough, and those under 100 cm⁻¹ aren't listed.", "free_per_cm": [2303, 805, 803, 595, 593, 489, 250, 173, 173], "adsorbed_per_cm": [1570, 1285, 860, 806, 604, 463, 407, 304, 254, 230, 219, 191, 169, 130, 105], "change_of_zero_point_energy_on_adsorption_eV": 0.02}, "structure": {"about": "In Å, from the slab's nearest atom, with z along the outward normal.", "cell_ang": [[12.903, 0.0, 0.0], [0.0, 10.392, 0.0], [0.0, 0.0, 30.0]], "adsorbate": ["Si 0.00 -0.16 1.64", "H 0.00 -1.84 1.52", "Cl 0.00 2.19 1.92", "Cl 1.74 -0.31 2.71", "Cl -1.74 -0.32 2.71"], "nearest_atoms_of_the_slab": ["O 0.00 0.00 0.00", "Zn 0.00 -2.22 -0.09", "Zn 0.00 3.36 -0.08", "O -1.60 -2.62 -1.05", "O 1.60 -2.62 -1.05", "Zn -1.66 0.67 -1.00", "Zn 1.66 0.67 -1.00", "O 3.21 0.01 -0.15", "O -3.21 0.01 -0.15", "O -1.56 2.60 -1.06", "O 1.57 2.60 -1.06", "O 0.00 5.24 -0.14", "Zn -3.22 -1.82 -0.43", "Zn 3.22 -1.82 -0.43"]}}, "orbital_levels_from_the_vacuum_eV": {"about": "A thin slab's edges differ from a thick crystal's, and may be those of either face. An empty level within 1.2 eV of the vacuum is left out.", "r²SCAN+rVV10": {"clean_slab_over_the_whole_zone": {"highest_filled": -5.9, "lowest_empty": -4.64}, "free_adsorbate": {"highest_filled": -8.33}, "with_the_adsorbate_on_the_mesh": {"highest_filled": -6.26, "lowest_empty": -4.95, "shares_of_those_on_the_adsorbate": [0.0, 0.01]}}, "HSE06": {"clean_slab_over_the_whole_zone": {"highest_filled": -6.7, "lowest_empty": -4.16}, "free_adsorbate": {"highest_filled": -9.01}, "with_the_adsorbate_on_the_mesh": {"highest_filled": -7.12, "lowest_empty": -4.52, "shares_of_those_on_the_adsorbate": [0.0, 0.01]}}}, "runs_below": "They are those on the slab with its adsorbate, and any that ran out of memory. The references' had like inputs, and are left out with their warnings. The first steps were stopped after six on purpose, which the DFT code can call a failure.", "run_times": ["relaxations with a learned potential, and not DFT (133 atoms): 24 s on one shared H100.", "search for poses with the learned potential PET-MAD-S 1.6.0 and D3 (133 atoms): 1,323 s on 16 vCPUs (Intel Xeon).", "r²SCAN+rVV10 first steps from several poses in the DFT code, 4 runs (133 atoms): 263 to 540 s each on 8 vCPUs (AMD EPYC, Intel Xeon).", "r²SCAN+rVV10 relaxation (133 atoms): 166 s on 8 vCPUs (Intel Xeon).", "r²SCAN+rVV10 forces at displaced structures, for vibrations, in the DFT code (133 atoms): 4,180 s on 8 vCPUs (Intel Xeon).", "r²SCAN+rVV10 single point, 2 runs (133 atoms): 166 to 694 s each on 8 vCPUs (AMD EPYC, Intel Xeon).", "rev-vdW-DF2 and RPBE single points, 2 runs (133 atoms): 60 to 69 s each on 8 vCPUs (Intel Xeon).", "HSE06 single point, 2 runs (133 atoms): 865 to 1,090 s each on 8 vCPUs (Intel Xeon).", "run in the DFT code that needed more memory, 2 runs: 679 to 936 s each on 8 vCPUs (AMD EPYC, Intel Xeon).", "ωB97M-V single point, 2 runs (133 atoms): 811 to 1,777 s each on 16 vCPUs (AMD EPYC, Intel Xeon)."]}